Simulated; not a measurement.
{"formula": "CdSnSbP", "space_group": "Cc", "property": "point defect", "of": {"defect": "Li on Cd's site"}, "method": {"name": "r²SCAN+rVV10 supercell at one k-point, searched from several starting structures in PBEsol, corrected for its size, and set against HSE06's band edges", "program": "VASP 6.6.1, with our DFT code for the band edges and the permittivity, and pydefect 0.10.1 for the correction", "known_error": "Twenty-four acceptors' levels were 0.26 eV from measured ones on average, and mostly too deep; formation energies were 0.5 eV off for Schottky and Frenkel pairs, nearly all in halides, and a like calculation of neutral oxygen vacancies was 0.8 eV off."}, "notes": ["Charges from +1 to −1 were calculated, in a supercell of 48 atoms whose images lie 11.5 Å apart. There, at one mean-value k-point, away from Γ, VASP relaxed eleven defect structures with PBEsol, and then, with r²SCAN+rVV10, the best at each charge that the defect held. A relaxation stops, often at its first step in the second functional, once it is predicted to gain under 4 meV more in the first or 8 meV in the second, and that gain is counted. One that runs out of steps may have up to 50 meV left. The size correction (after Kumagai and Oba) uses a static permittivity of 13.7 to 14.7 by axis, from our DFT code's perturbation theory with r²SCAN. That functional gives this crystal a direct gap of only 0.31 eV, so the permittivity is a rough one, from a coarse k-mesh that avoids the points of high symmetry.", "Only the nearest neighbours are listed, so longer bonds may be left out."], "caution": "Some of these results are doubtful; see the notes after them.", "values": {"host_band_gap_eV": 0.59, "stable_charges": [0, -1], "transition_levels": [{"charges": "0/-1", "above_valence_band_eV": 0.02, "below_conduction_band_eV": 0.57, "kind": "shallow acceptor"}], "formation_energy_with_fermi_level_at_valence_band_top_eV": {"0": 1.0, "-1": 1.02}, "formation_energy_with_fermi_level_in_mid_gap_eV": 0.72, "growth_for_these_energies": {"favours_the_defect": "most", "chemical_potentials_from_elements_at_0_K_eV": {"Li": -1.25, "Cd": -0.2}, "in_equilibrium_with": ["the phases into which the crystal would decompose, in its place", "elemental Sb", "solid CdSnP₂ from the Materials Project", "solid CdSnSb₂ from the Materials Project", "solid SnSb from the Materials Project", "solid LiCdP from OQMD"]}}, "structure": {"cell": {"a": 8.801, "b": 8.81, "c": 7.432, "beta": 125.24}, "sites": [["Cd", "4a", 0, 0.1485, 0], ["Sn", "4a", 0.0355, 0.3877, 0.5012], ["Sb", "4a", 0.1457, 0.121, 0.7504], ["P", "4a", 0.1446, 0.3806, 0.251]], "relaxed_in": "r²SCAN+rVV10", "starting_structure": "a calculated one from the Open Quantum Materials Database"}, "ground_state": {"method": "r²SCAN+rVV10", "program": "our DFT code", "energy_above_hull_meV_per_atom": 20, "magnetic_order": "none"}, "notes_on_the_results": {"notes": ["Aligned by the mean electrostatic potential, HSE06's valence-band top lies 0.17 eV below r²SCAN+rVV10's, and its conduction-band bottom 0.14 eV above r²SCAN+rVV10's, whose gap is 0.29 eV with the supercell's settings. These values leave out spin–orbit coupling, which narrows the ground state's gap by 0.07 eV. Unless it is said below, a deep level stays put while those edges move, so its depth changes by that edge's shift.", "The level (0/−1) is shallow: no deeper state of its hole was found by a search that began in PBEsol, and a hydrogen-like model with a calculated band mass of 0.26 free-electron masses binds it by roughly 0.018 eV.", "At a charge of −1, it has 2 P at 2.45 Å and 2 Sb at 2.72 Å, where Cd had 2 P at 2.56 Å and 2 Sb at 2.82 Å.", "These energies put the crystal 20 meV per atom above its competing phases of other formulas, which is within the functional's error, so it is taken as level with them, which narrows the chemical potentials' range or fixes them.", "With the Fermi level at the valence-band top, the formation energy is 3.00 eV at a charge of +1. By these runs that charge is never stable, and in a larger cell the defect may not keep it.", "The remaining notes are on the crystal's structure and ground state.", "In r²SCAN+rVV10, a gap as narrow as this crystal's is often half the real one, or less."]}, "run_times": {"this_property": ["Our DFT code, r²SCAN single point, 2 runs (8 atoms): 9 s (36 k-points) and 16 s (180 k-points) on 4 vCPUs (Intel Xeon 6975P-C).", "Our DFT code, r²SCAN single point with band energies, 5 runs (8 atoms): from 8 s (100 k-points, bands at 1 k-point) to 52 s (100 k-points, bands at 177 k-points) on 4 vCPUs, summing to 1.8 min.", "Our DFT code, HSE06 single point with band energies (8 atoms, 75 k-points, bands at 4 k-points): 2.3 min on 16 vCPUs (AMD EPYC).", "Our DFT code, r²SCAN DFPT permittivity and Born charges with their ground state (8 atoms, 32 k-points): 2.9 min on 4 vCPUs (AMD EPYC 9R45).", "Our DFT code, r²SCAN DFPT Γ-point phonons with their ground state (8 atoms, 32 k-points): 21 min on 4 vCPUs (AMD EPYC 9R45).", "pydefect, finite-size charge corrections, 10 runs: 3 s each on 4 vCPUs (AMD EPYC), summing to 30 s.", "Its runs, timed or not, include those on the perfect crystal, and any on an element, but not those behind its hull of competing phases."]}}